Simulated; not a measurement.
{"formula": "Cs3ZnH5", "space_group": "I4/mcm", "property": "point defect", "of": {"defect": "Sr on Cs's site", "site": ["Cs", "8h", 0.1781, 0.6781, 0]}, "method": {"name": "r²SCAN supercell at one k-point, searched from several starting structures in PBEsol, corrected for its size, and set against HSE06's band edges", "program": "VASP 6.6.1, with our DFT code for the band edges and the permittivity, and pydefect 0.10.1 for the correction"}, "notes": ["Charges from +1 to −1 were calculated, in a supercell of 72 atoms whose images lie 11.7 Å apart. There, at one mean-value k-point, away from Γ, VASP relaxed twelve defect structures with PBEsol, and then, with r²SCAN, the best at each charge that the defect held. A relaxation stops, often at its first step in the second functional, once it is predicted to gain under 4 meV more in the first or 8 meV in the second, and that gain is counted. One that runs out of steps may have up to 50 meV left. The size correction (after Kumagai and Oba) uses a static permittivity of 8.0 to 8.6 by axis. Of two sites it is on the one that is lowest at a charge of +1, by 0.27 eV in PBEsol. Its other charges were started only there, and on another site its levels may differ.", "The remaining notes are on the crystal's structure and ground state.", "The gap in r²SCAN is typically 20 to 30% too narrow, by our tests."], "caution": "Some of these results are doubtful; see the notes after them.", "structure": {"cell": {"a": 8.246, "c": 12.206}, "sites": [["Cs", "4a", 0, 0, 0.25], ["Cs", "8h", 0.1781, 0.6781, 0], ["Zn", "4b", 0, 0.5, 0.25], ["H", "4c", 0, 0, 0], ["H", "16l", 0.1149, 0.6149, 0.3297]], "relaxed_in": "r²SCAN", "starting_structure": "a calculated one from the Materials Project"}, "values": {"host_band_gap_eV": 3.71, "stable_charges": [1, 0], "transition_levels": [{"charges": "+1/0", "above_valence_band_eV": 3.61, "below_conduction_band_eV": 0.1, "kind": "shallow donor"}], "formation_energy_with_fermi_level_at_valence_band_top_eV": {"+1": -1.62, "0": 1.98, "-1": 5.71}, "formation_energy_with_fermi_level_in_mid_gap_eV": 0.23, "growth_for_these_energies": {"chemical_potentials_from_elements_at_0_K_eV": {"Sr": -0.94, "Cs": 0.0}, "in_equilibrium_with": ["elemental Cs", "solid Cs₂ZnH₄ from the Materials Project", "solid SrH₂ from the Materials Project"]}}, "ground_state": {"method": "r²SCAN", "program": "our DFT code", "energy_above_hull_meV_per_atom": 0, "magnetic_order": "none"}, "notes_on_the_results": {"notes": ["Aligned by the mean electrostatic potential, HSE06's valence-band top lies 0.46 eV below r²SCAN's, and its conduction-band bottom 0.15 eV above r²SCAN's, whose gap is 3.10 eV with the supercell's settings. Unless it is said below, a deep level stays put while those edges move, so its depth changes by that edge's shift.", "The level (+1/0) is shallow: no deeper state of its electron was found by a search that began in PBEsol, and a hydrogen-like model with a calculated band mass of 0.53 free-electron masses binds it by roughly 0.1 eV. No negative state was found to be stable in the gap (though −1 misses by only 0.02 eV).", "At a charge of +1, it has 8 H at 2.50 to 2.96 Å and 2 Zn at 3.32 to 3.35 Å, where Cs had 8 H at 3.03 to 3.23 Å and 2 Zn at 3.69 Å, and 6 H atoms have moved 0.7 Å towards the defect's site.", "At a charge of −1 it or the atoms near it can rearrange, but the best such structure that was found misses being stable by 0.02 eV where it comes nearest: it has 4 H at 2.57 to 3.06 Å and 2 Zn at 3.82 Å, where Cs had 8 H at 3.03 to 3.23 Å and 2 Zn at 3.69 Å (of which 4 H are now 3.54 to 3.60 Å away).", "By these energies the crystal can't form from H₂ at 1000 K and 1 bar (−0.71 eV for H), so the growth that needs the least of that gas is taken, whether or not it is the best.", "At a charge of −1 the extra electrons spread widely from each of the search's usual starting structures that settled in PBEsol, whose conduction band lies too low. So four distorted starting structures were relaxed again at a k-point where that band lies 0.49 eV higher. The lowest structure that kept those electrons localised was relaxed in r²SCAN at the usual k-point, and kept them there too.", "With the Fermi level less than 1.62 eV above the valence-band top its energy is below zero, so it would form until it had pushed the Fermi level back.", "Only the nearest neighbours are listed, so longer bonds may be left out. HSE06 often makes so wide a gap too narrow, by a few tenths of an eV or, in the widest, by over 2 eV, so levels may lie further from one edge or both than is given, and one just inside the true gap may be missed. The edges' error also passes into the formation energies of charged states, and of those with a shallow or localised carrier."], "on_the_method": {"known_error": "Twenty donors' levels were 0.15 eV from measured ones on average, but the seven deeper than 0.1 eV were 0.4 off and the worst 1.4; formation energies were 0.5 eV off for Schottky and Frenkel pairs, nearly all in halides, and a like calculation of neutral oxygen vacancies was 0.8 eV off."}}, "run_times": {"this_property": ["Our DFT code, r²SCAN single point (18 atoms, 3×3×3 k-mesh): 7 s on 4 vCPUs (AMD EPYC).", "Our DFT code, HSE06 single point (18 atoms, 16 k-points): 36 s on 16 vCPUs (AMD EPYC).", "Our DFT code, r²SCAN single point with band energies (18 atoms, 75 k-points, bands at 4 k-points): 10 s on 4 vCPUs (AMD EPYC).", "Our DFT code, r²SCAN DFPT Γ-point phonons, permittivity and Born charges with their ground state (18 atoms, 3×3×3 k-mesh, further k-points of its own for the field's response): 28 s on 16 vCPUs (AMD EPYC).", "pydefect, finite-size charge corrections, 12 runs: 2 to 3 s each on 4 vCPUs, summing to 25 s.", "Its runs, timed or not, include those on the perfect crystal, and any on an element, but not those behind its hull of competing phases."]}}